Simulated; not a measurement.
{"formula": "Ti2(SO4)3", "space_group": "P-1", "property": "effective masses", "method": {"name": "r²SCAN+U without spin–orbit coupling or phonons, as the bare bands' conductivity masses, averaged over each edge's carriers at 300 K", "program": "The DFT code and BoltzTraP2 26.3.1"}, "notes": ["A carrier's mass is the harmonic mean over directions.", "The distance to the next band is the least at one k-point, among the states within 0.1 eV of the edge.", "A density-of-states mass is that of one band with both spins which would hold as many carriers.", "The moments are held in their order, which a real crystal may have lost at 300 K. Another order, even of nearly the same energy, can halve or double a heavy mass.", "These masses can depend strongly on the U, and with the same U two codes differed by a quarter in one of our tests. Real carriers in such a crystal may hop as small polarons, which are left out.", "Coordinates of k are in the reciprocal axes of the conventional cell.", "The remaining notes are on the crystal's structure and ground state.", "r²SCAN+U can choose the wrong magnetic order, or give one to a crystal that really has none.", "A U can give moments to a compound with one d electron that really has none, as it does the metal SrVO₃, and VO₂, whose ions really pair.", "With a U, an order of the d orbitals can distort a crystal far more than it really does."], "caution": "Some of these results are doubtful; see the notes after them.", "values": {"electron_mass_mₑ": 12, "electron_masses_by_direction_mₑ": {"at 9° from [1−1−1]": 7.4, "at 5° from [01−1]": 13, "at 3° from a": 37}, "electron_density_of_states_mass_mₑ": 8.0, "effective_density_of_conduction_states_at_300_K_per_cm3": 5.7e+20, "conduction_bottom_at": "near k = (0.02, −0.22, 0.16)", "distance_to_the_next_conduction_band_of_its_spin_eV": 0.0, "distance_to_the_conduction_bottom_of_the_other_spin_eV": 0.66, "hole_mass_mₑ": 11, "hole_masses_by_direction_mₑ": {"at 10° from [1−11]": 7.3, "at 15° from [10−1]": 9.4, "at 2° from b": 32}, "hole_density_of_states_mass_mₑ": 6.8, "effective_density_of_valence_states_at_300_K_per_cm3": 4.5e+20, "valence_top_at": "near k = (0.27, 0.57, 0.34)", "distance_to_the_next_valence_band_of_its_spin_eV": 0.0, "distance_to_the_valence_top_of_the_other_spin_eV": 2.48}, "structure": {"cell": {"a": 8.4, "b": 8.406, "c": 8.924, "alpha": 62.94, "beta": 62.1, "gamma": 60.76}, "sites": [["Ti", "2i", 0.1438, 0.1425, 0.068], ["Ti", "2i", 0.3526, 0.3543, 0.4474], ["S", "2i", 0.0325, 0.4677, 0.2471], ["S", "2i", 0.2524, 0.9631, 0.7497], ["S", "2i", 0.4512, 0.7551, 0.2557], ["O", "2i", 0.02, 0.62, 0.0794], ["O", "2i", 0.1136, 0.2809, 0.2156], ["O", "2i", 0.1171, 0.893, 0.762], ["O", "2i", 0.1598, 0.4769, 0.3101], ["O", "2i", 0.1601, 0.5143, 0.6202], ["O", "2i", 0.2042, 0.9848, 0.9234], ["O", "2i", 0.2339, 0.1514, 0.6142], ["O", "2i", 0.2622, 0.8891, 0.2363], ["O", "2i", 0.3949, 0.2007, 0.907], ["O", "2i", 0.4511, 0.83, 0.7054], ["O", "2i", 0.465, 0.7685, 0.4083], ["O", "2i", 0.4657, 0.5593, 0.2892]], "relaxed_in": "r²SCAN+U (U = 1.4 eV on Ti)", "starting_structure": "a calculated one from the Materials Project"}, "ground_state": {"method": "r²SCAN+U", "program": "dft", "energy_above_hull_meV_per_atom": 9, "magnetic_order": "ferromagnetic", "kind_of_order_is_decided_in_this_method": false}, "notes_on_the_results": {"notes": ["The gap of these bands, 1.70 eV, is well under HSE06's, 2.89, but HSE06 can overstate the gaps of such compounds, so either may be the nearer.", "The remaining notes are on the crystal's structure and ground state.", "The crystal's relaxation began in space group R-3 with 34 atoms in the primitive cell, and didn't keep that symmetry.", "The magnetic order is undecided, since the lowest states are too close to rank with confidence.", "The gap depends on the order: in r²SCAN+U and on the same k-points, another state, with opposed spins and no net moment, has a gap that is 0.07 eV wider."], "on_the_method": {"known_error": "We have no test on magnets or on bands as narrow as its electrons' and holes', whose masses depend strongly on the functional and the U, and whose real carriers often hop as small polarons."}}, "run_times": {"this_property": ["r²SCAN+U single point with band energies, 6 runs (34 atoms, 96 k-points, spin-polarised): from 40 s (bands at 2 k-points) to 2.0 min (bands at 291 k-points) on 16 vCPUs (AMD EPYC), summing to 8.2 min.", "BoltzTraP2, band interpolation and Boltzmann transport (34 atoms, 12 bands, 328 irreducible k-points): 10 s on 4 vCPUs (AMD EPYC).", "Together these used 2.2 vCPU-hours."]}}